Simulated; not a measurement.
{"formula": "KAu5", "space_group": "P6/mmm", "property": "optical response and colour of a metal", "method": {"name": "r²SCAN", "program": "dft", "known_error": "In our tests on 21 metals, its reflectance near 633 nm missed the measured one by 4 percentage points in the median, but by 19 to 28 in copper, TiN and AuAl₂, and in an earlier test by 38 in VN."}, "notes": ["The spectrum is that of independent particles, without local fields or spin–orbit coupling. The free electrons' damping isn't calculated, but taken as 0.1 eV. The transitions between bands are smeared by 0.1 eV, and their lifetimes, which would smooth peaks and dips, are left out.", "A reflectance is a flat surface's at normal incidence, and the colour is that of its mirror reflection in daylight. They and ε are means over polarisations. The film is free-standing and has that mean ε, and the sunlight is AM1.5G. The sphere is far smaller than the wavelength, and a value for a range is a mean over photon energy.", "r²SCAN puts the filled d bands of Au too high, so any transitions from them begin too low, in a true metal by some tenths of an eV.", "The lowest plasmon is taken as the first energy at which ε₁ rises through zero with an ε₂ under 2, or under 5 if that zero is sharp."], "structure": {"cell": {"a": 5.739, "c": 4.498}, "sites": [["K", "1a", 0, 0, 0], ["Au", "2c", "1/3", "2/3", 0], ["Au", "3g", 0.5, 0, 0.5]], "relaxed_in": "r²SCAN", "starting_structure": "a measured one from the Crystallography Open Database"}, "values": {"unscreened_plasma_energy_of_free_electrons_eV": 5.58, "least_unscreened_plasma_energy_over_polarisations_eV": 4.9, "polarisation_of_plasmon_and_onset": "along c", "lowest_plasmon_eV": null, "interband_onset_eV": null, "reflectance_percent": {"450 nm": 50, "550 nm": 56, "633 nm": 49, "650 nm": 47}, "permittivity_at_633_nm": {"ε1": 2.5, "ε2": 7.8}, "interband_ε2": {"0.5 eV": 44, "0.75 eV": 11, "1 eV": 6.1, "1.25 eV": 5.6, "1.5 eV": 6.3, "2 eV": 8.0, "3 eV": 9.2, "5 eV": 4.4}, "colour_CIELAB": {"L*": 78, "a*": -5, "b*": 4, "C*": 7}, "sunlight_absorbed_by_an_opaque_piece_percent": 41, "daylight_through_a_10_nm_film_percent": 33, "width_of_hyperbolic_range_eV": 0.39, "absorption_of_a_small_sphere_in_water_um2_per_um3": {"400 to 700 nm": 21, "700 to 1350 nm": 11}, "mean_interband_ε2_from_800_to_2500_nm": 10}, "ground_state": {"method": "r²SCAN", "program": "dft", "energy_above_hull_meV_per_atom": 0, "magnetic_order": "none"}, "notes_on_the_results": {"notes": ["The free electrons' plasma energy is 5.58 eV (4.9 across c and 6.7 along c). The plasmon is given for light polarised along c, where the crystal conducts best. That polarisation's ε₁ first rises through zero at 6.71 eV, but with an ε₂ of 2.4 that is too damped to count as a plasmon. With such a loss a zero counts only if its width is under a fifth of its energy, and this one's width is 5.74 eV. That polarisation has no plasmon up to 21 eV. By axis, the lowest plasmons are: 1.56 eV across c and none under 8 eV (a zero at 6.71 eV is too damped) along c.", "Up to 8 eV, the mean ε₂ of the transitions between bands has a local peak of 16 at 2.3 eV. For light polarised along c, the ε₂ of the transitions between bands is already over 1 at 0.3 eV, the lowest energy that is looked at, so no onset is given.", "At 633 nm, by axis, ε is 11 + 7.3i across c and −14 + 8.7i along c. Depending on the polarisation, it reflects 34% across c and 78% along c, a contrast of 44 points.", "Between 0.5 and 5 eV, a small sphere of it in water absorbs with its most prominent peak at 1.47 eV, where its cross-section for each volume is 28 μm² per μm³ and ε is −2.6 + 4.6i for the polarisation that absorbs most. By 5 eV that cross-section has risen further, to 89. The sphere's plasmon needs ε₁ near −3.5 and a small ε₂.", "From 1.72 eV to 2.11 eV the crystal is hyperbolic: ε₁ is negative for one polarisation and positive for another, and in both larger in size than ε₂. The loss matters least at 1.92 eV, where ε is 10 + 6.2i across c and −15 + 9.5i along c. Its lower end is set by the negative ε₁, and just beyond it ε is −19 + 20i along c. Its upper end is set by the positive ε₁, and just beyond it ε is 14 + 14i across c."]}, "run_times": {"this_property": ["r²SCAN single point with independent-particle optics (6 atoms, 640 k-points, 37 empty bands): 20 min on 4 vCPUs (AMD EPYC)."]}}